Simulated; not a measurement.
{"material": "amorphous Cu₅₀Nb₁₂.₅Ni₁₂.₅Ti₁₂.₅Zr₁₂.₅", "nominal_atomic_percent": {"Cu": 50.0, "Nb": 12.5, "Ni": 12.5, "Ti": 12.5, "Zr": 12.5}, "how_its_cells_were_made": "The learned potential PET-MAD-S 1.6 cooled 6 melts of about 96 atoms (starting temperature 1800 to 2000 K) at 14 to 43 K/ps, with its pressure corrected to DFT's, to 45% of their starting temperature, and then to 300 K in a few ps. VASP, in r²SCAN at one k-point, without spin, then relaxed each glass's atoms and volume at 0 K. So fast a quench leaves more disorder than a real glass has, and the composition may really crystallise or unmix.", "cell": "Number 1 of 6. One cell's values scatter about the glass's.", "atoms_in_the_cell": {"Cu": 48, "Nb": 12, "Ni": 12, "Ti": 12, "Zr": 12}, "structure": {"method": "A learned potential's quench, relaxed in r²SCAN by VASP.", "cubic_cell_side_angstrom": 11.139, "positions_angstrom": {"Cu": [[5.55, 6.71, 9.55], [4.98, 0.66, 3.04], [4.13, 6.93, 0.41], [3.64, 3.04, 10.28], [0.49, 2.12, 7.53], [5.0, 4.33, 8.58], [6.67, 7.95, 2.51], [0.28, 7.85, 3.28], [2.28, 0.87, 5.99], [2.51, 1.42, 8.9], [5.99, 8.89, 8.7], [4.9, 1.91, 8.14], [8.15, 1.36, 10.04], [3.85, 7.98, 7.33], [10.89, 10.29, 9.82], [7.68, 8.07, 4.91], [5.08, 5.97, 2.28], [7.51, 0.71, 3.5], [9.68, 4.42, 4.09], [0.5, 4.68, 7.3], [0.44, 5.35, 2.96], [6.07, 2.81, 3.77], [3.76, 2.22, 4.6], [8.34, 2.84, 2.85], [7.87, 7.46, 9.48], [2.68, 6.75, 2.74], [1.4, 3.64, 9.47], [8.08, 10.59, 5.6], [6.66, 4.12, 1.64], [8.25, 8.93, 7.45], [5.14, 4.83, 11.04], [10.32, 8.0, 10.06], [11.03, 0.47, 5.66], [3.85, 10.4, 4.8], [1.79, 2.42, 0.7], [9.99, 9.15, 5.36], [2.09, 3.54, 3.01], [0.24, 10.24, 3.62], [8.98, 0.85, 1.26], [0.54, 5.99, 9.78], [6.07, 2.7, 10.25], [9.04, 6.99, 3.11], [4.29, 5.7, 6.65], [2.33, 9.13, 3.22], [10.76, 9.38, 1.0], [10.63, 8.98, 7.67], [6.19, 9.89, 3.95], [5.89, 9.35, 6.3]], "Nb": [[1.8, 7.98, 0.55], [9.82, 3.45, 8.84], [9.74, 6.46, 8.03], [6.9, 0.12, 8.01], [5.77, 0.92, 5.65], [8.77, 4.53, 6.56], [3.88, 10.56, 7.69], [9.55, 0.42, 7.85], [8.56, 2.07, 5.56], [3.98, 4.77, 4.33], [0.54, 3.18, 5.06], [1.86, 5.94, 5.2]], "Ni": [[0.23, 0.47, 1.39], [11.03, 4.2, 0.23], [7.37, 2.59, 7.98], [9.27, 5.67, 10.45], [3.85, 8.7, 9.94], [6.82, 10.33, 1.53], [1.11, 7.02, 7.39], [3.98, 1.15, 0.89], [6.17, 8.52, 11.14], [1.07, 10.92, 7.88], [9.15, 4.97, 1.82], [9.98, 1.07, 3.6]], "Ti": [[10.87, 1.66, 10.38], [4.31, 3.24, 1.81], [2.16, 5.06, 0.8], [7.32, 6.4, 0.64], [8.63, 3.39, 0.2], [7.37, 4.78, 9.14], [1.73, 8.75, 8.9], [10.83, 2.78, 2.21], [6.58, 1.5, 1.26], [10.36, 6.61, 5.31], [6.0, 3.66, 6.3], [10.62, 6.7, 1.04]], "Zr": [[4.61, 7.71, 4.51], [8.9, 9.65, 2.87], [5.17, 11.09, 10.22], [4.39, 9.43, 1.65], [8.3, 9.88, 10.54], [7.1, 5.37, 4.01], [2.16, 0.82, 3.02], [2.13, 10.84, 10.94], [3.03, 6.01, 9.08], [1.64, 9.17, 5.89], [6.7, 6.68, 6.99], [2.89, 3.35, 6.91]]}}, "density": {"method": "The volume that VASP's r²SCAN gave after the learned potential's quench.", "known_error": "Against 31 measured amorphous metals it was 3% high on average, and its root-mean-square error in a change was 9%.", "g_per_cm3": 7.86}, "resistivity": {"method": "Calculated by the Kubo–Greenwood formula, in r²SCAN without spin, by our plane-wave PAW DFT code, at 500 eV on a shifted 3×3×3 mesh. The formula's delta function is broadened to a half-width of 0.1 eV at 1/e of its height. The conductivity is averaged over the axes. The structure is VASP's relaxed one, with no thermal motion, so the temperature enters only by the Fermi function. Spin–orbit coupling, localisation beyond the cell, and a real sample's impurities, voids and surfaces are left out.", "known_error": "It narrowly missed our bar on 93 measured amorphous metals with under 40% of Mn, Fe and Co. It was about 10% low on average, and the root-mean-square error of the logarithm was 26% (32% among films), against 53% for one constant. By a split made afterwards, the 71 that are based on transition metals give 21% against 28%, with 83% of clearly different pairs in the right order, where our bar is 85%. All ten that measure over 300 µΩ cm came out at 0.4 to 0.7 of that. Only one of the 93 held nitrogen, and none was a boride or phosphide of an early transition metal.", "at_300_k_microohm_cm": 182.0, "at_other_broadenings_microohm_cm": {"0.05 eV": 188.0, "0.2 eV": 162.0, "0.4 eV": 152.0}, "notes_on_the_results": {"cautions": ["Among the checked alloys that were calculated at 100 to 200 µΩ cm, one constant did as well as this method (22%), so a small difference from another such alloy may not be real."]}}, "density_of_states": {"method": "Our sums over the same levels, in r²SCAN without spin, by our plane-wave PAW DFT code, each broadened by exp(−x²/s²) with s = 0.15 eV, and counting both spins.", "known_error": "It wasn't checked against measurements. A measured Sommerfeld coefficient is larger than the bare one, by the electrons' coupling to vibrations and spins.", "at_the_fermi_level_per_ev_and_atom": 0.73}, "run_times": ["r²SCAN ground state and Kubo–Greenwood sums in our DFT code (96 atoms): 256 s on 16 vCPUs (AMD EPYC)."]}